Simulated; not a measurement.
{"formula": "MnCrTi(PO4)3", "space_group": "R3c", "property": "effective masses", "method": {"name": "r²SCAN+U without spin–orbit coupling or phonons, as the bare bands' conductivity masses, averaged over each edge's carriers at 300 K", "program": "The DFT code and BoltzTraP2 26.3.1"}, "notes": ["A carrier's mass is the harmonic mean over directions.", "The distance to the next band is the least at one k-point, among the states within 0.1 eV of the edge.", "A density-of-states mass is that of one band with both spins which would hold as many carriers.", "The moments are held in their order, which a real crystal may have lost at 300 K. Another order, even of nearly the same energy, can halve or double a heavy mass.", "These masses can depend strongly on the U, and with the same U two codes differed by a quarter in one of our tests. Real carriers in such a crystal may hop as small polarons, which are left out.", "Coordinates of k are in the reciprocal axes of the conventional cell.", "The remaining notes are on the crystal's structure and ground state.", "In our tests on oxides, the gap in r²SCAN with a U missed measured ones by 0.5 eV on average, and was about as often too wide as too narrow.", "r²SCAN+U can choose the wrong magnetic order, or give one to a crystal that really has none."], "caution": "Some of these results are doubtful; see the notes after them.", "structure": {"cell": {"a": 8.532, "c": 20.923}, "sites": [["Mn", "6a", 0, 0, 0.0009], ["Cr", "6a", 0, 0, 0.1414], ["Ti", "6a", 0, 0, 0.3543], ["P", "18b", 0.0002, 0.2917, 0.248], ["O", "18b", 0.0002, 0.1943, 0.1883], ["O", "18b", 0.0238, 0.1857, 0.9207], ["O", "18b", 0.1444, 0.4774, 0.9755], ["O", "18b", 0.1666, 0.4828, 0.2449]], "relaxed_in": "r²SCAN+U (U = 1.7 eV on Mn, 1 eV on Cr and 1.4 eV on Ti)", "starting_structure": "a calculated one from the Materials Project"}, "values": {"electron_mass_mₑ": 30, "electron_masses_by_direction_mₑ": {"in the ab plane": 32, "along c": 27}, "electron_density_of_states_mass_mₑ": 17, "effective_density_of_conduction_states_at_300_K_per_cm3": 1.7e+21, "conduction_bottom_at": "Γ", "distance_to_the_next_conduction_band_of_its_spin_eV": 0.0, "distance_to_the_conduction_bottom_of_the_other_spin_eV": 0.01, "hole_mass_mₑ": 6.0, "hole_masses_by_direction_mₑ": {"in the ab plane": 5.4, "along c": 7.7}, "hole_density_of_states_mass_mₑ": 6.2, "effective_density_of_valence_states_at_300_K_per_cm3": 3.9e+20, "valence_top_at": "zone-boundary point k = (0, 0.5, 1)", "distance_to_the_next_valence_band_of_its_spin_eV": 0.0, "distance_to_the_valence_top_of_the_other_spin_eV": 0.33}, "ground_state": {"method": "r²SCAN+U", "program": "dft", "energy_above_hull_meV_per_atom": 0, "magnetic_order": "ferrimagnetic", "kind_of_order_is_decided_in_this_method": false}, "notes_on_the_results": {"notes": ["The conduction band comes within 0.02 eV of its bottom at the zone-boundary point k = (0, 0.5, 1) too.", "The remaining notes are on the crystal's structure and ground state.", "The magnetic order is undecided, since the lowest states are too close to rank with confidence.", "The gap depends on the order: in r²SCAN+U and on the same k-points, another state, with opposed spins and no net moment, has a gap that is 0.07 eV wider."], "on_the_method": {"known_error": "We have no test on magnets or on bands as narrow as its electrons' and holes', whose masses depend strongly on the functional and the U, and whose real carriers often hop as small polarons."}}, "run_times": {"this_property": ["r²SCAN+U single point with band energies, 5 runs (36 atoms, 128 k-points, spin-polarised): from 59 s (bands at 19 k-points) to 5.8 min (bands at 320 k-points) on 16 vCPUs (AMD EPYC), summing to 17 min.", "BoltzTraP2, band interpolation and Boltzmann transport (36 atoms, 19 bands, 246 irreducible k-points): 7 s on 4 vCPUs (AMD EPYC).", "Together these used 4.6 vCPU-hours."]}}